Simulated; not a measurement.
{"formula": "BaZnCo2F8", "space_group": "P-1", "property": "magnetic ground state among collinear orders", "method": {"name": "r²SCAN+U (U = 2.3 eV on Co)", "program": "dft", "known_error": "On oxides and halides with a U in our tests, it told rightly whether a magnet has a net moment or is an antiferromagnet in 158 of 184, missed measured ordered moments by 0.3 μB on average, and gave an order to 10 of 11 that really have none. Its competing phases and elements may have used any of our builds. Put on one zero, their energies agreed within 0.13 meV per atom in nine of ten, but about one magnetic run in fifty ended in another state."}, "notes": ["The moments are spins alone, and a site's is that within a sphere whose radius is about 0.4 of its atom's shortest bond.", "A label such as F2 counts that element's sites, in the structure's order.", "In our tests on five chlorides and bromides, the gap in r²SCAN with a U was up to 1.5 eV too narrow. We have tested no fluoride, whose gap may be several eV too narrow."], "caution": "Some of these results are doubtful; see the notes after them.", "values": {"magnetic_order": "antiferromagnetic", "kind_of_order_is_decided_in_this_method": true, "net_moment_μB_per_formula_unit": 0.0, "site_moments_μB": {"Co": [2.58, -2.58], "F2": [0.03, -0.03], "F3": [0.05, -0.05], "F4": [0.04, -0.04]}, "list_of_orders": [{"order": "the ground state's order (spins opposed in none of the Co–Co pairs at 3.01 Å, all at 4.46 Å, all at 4.80 Å and none at 4.97 Å)", "energy_meV_per_magnetic_atom": -1.4}, {"order": "spins opposed in none of the Co–Co pairs at 3.01 Å, all at 4.46 Å, all at 4.80 Å and all at 4.97 Å", "energy_meV_per_magnetic_atom": -1.2}, {"order": "spins opposed in none of the Co–Co pairs at 3.01 Å, all at 4.46 Å, none at 4.80 Å and none at 4.97 Å", "energy_meV_per_magnetic_atom": -0.9}, {"order": "spins opposed in none of the Co–Co pairs at 3.01 Å, all at 4.46 Å, none at 4.80 Å and all at 4.97 Å", "energy_meV_per_magnetic_atom": -0.8}, {"order": "parallel spins", "energy_meV_per_magnetic_atom": 0}, {"order": "spins opposed in all of the Co–Co pairs at 3.01 Å, all at 4.46 Å, all at 4.80 Å and none at 4.97 Å", "energy_meV_per_magnetic_atom": 1.6}]}, "structure": {"cell": {"a": 4.456, "b": 4.973, "c": 7.77, "alpha": 94.18, "beta": 92.9, "gamma": 93.1}, "sites": [["Ba", "1a", 0, 0, 0], ["Zn", "1b", 0, 0, 0.5], ["Co", "2i", 0.48, 0.5321, 0.6933], ["F", "2i", 0.1342, 0.2361, 0.3175], ["F", "2i", 0.1784, 0.2363, 0.7163], ["F", "2i", 0.3435, 0.7302, 0.4861], ["F", "2i", 0.4532, 0.7283, 0.9169]], "relaxed_in": "r²SCAN+U (U = 2.3 eV on Co)", "starting_structure": "a calculated one from the Alexandria database"}, "ground_state": {"method": "r²SCAN+U", "program": "dft", "energy_above_hull_meV_per_atom": 105}, "notes_on_the_results": {"notes": ["By their coarse meshes of k-points, the list's energies can be several meV off.", "Spins are parallel out to 3.01 Å, and opposed in all of the Co–Co pairs at 4.46 Å and in all at 4.80 Å. The spins form (1 0 −1) layers 1.7 to 2.3 Å apart, two up and two down.", "This is the lowest state found from 17 collinear starts. The list's distances and energies, per Co, are from rougher runs with fewer k-points, on the structure relaxed from parallel spins. With the full k-points, and relaxed only where that promised a gain, this state lies 1.4 meV per Co below parallel spins. Relaxing this order promised next to no gain, so its structure is the one to which the parallel start relaxed. The list leaves out further states, from −0.7 up.", "The electrons with a U may settle in several states, and this is the lowest that a search found in this cell."]}}